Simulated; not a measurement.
{"formula": "Bi2S3", "space_group": "C2/m", "property": "relaxed structure and formation energy", "method": {"name": "r²SCAN+rVV10", "program": "dft", "known_error": "On layered crystals in our tests, it missed measured formation enthalpies by 0.08 eV per atom and volumes by 1.9% on average. Its competing phases and elements may have used any of our builds. Put on one zero, their energies agreed within 0.13 meV per atom in nine of ten, but about one magnetic run in fifty ended in another state."}, "notes": ["The values with spin–orbit coupling rest on a further run, with no atom moved. All the others leave it out. In our tests on four compounds of Pb, formation energies lay 0.12 eV per atom below measured enthalpies on average without the coupling, and 0.03 below with it.", "The hull is built from a list of measured and predicted phases of these elements, in the same method. Most of those were relaxed by a learned potential and then loosely by DFT, which in a few left the potential's cell as it was.", "Without spin–orbit coupling, which lowers free atoms of Tl, Pb, Bi and Po, the cohesive energy is too high.", "A label such as Bi1 counts that element's sites, in the structure's order.", "The formation energy is relative to rhombohedral Bi and orthorhombic S₈.", "Without spin–orbit coupling, the gap in r²SCAN+rVV10 of a compound of Pb, Bi or Po can be far wider than the real one, as it is in PbTe and Bi₂Te₃.", "With spin–orbit coupling a gap in r²SCAN+rVV10 is usually too narrow, so it needn't be nearer the real one than the gap without."], "caution": "Some of these results are doubtful; see the notes after them.", "structure": {"cell": {"a": 14.518, "b": 3.976, "c": 9.397, "beta": 95.62}, "sites": [["Bi", "4i", 0.1207, 0, 0.4892], ["Bi", "4i", 0.3171, 0, 0.8707], ["S", "4i", 0.135, 0, 0.9416], ["S", "4i", 0.2623, 0, 0.3412], ["S", "4i", 0.4606, 0, 0.6766]], "relaxed_in": "r²SCAN+rVV10", "before_relaxation": {"source": "a guess, made by putting other elements into a known structure and scaling its cell", "space_group": "C2/m", "cell": {"a": 14.558, "b": 4.077, "c": 10.039, "beta": 95.06}, "sites": [["Bi", "4i", 0.1129, 0, 0.4404], ["Bi", "4i", 0.299, 0, 0.8592], ["S", "4i", 0.1253, 0, 0.9637], ["S", "4i", 0.278, 0, 0.3406], ["S", "4i", 0.4711, 0, 0.7116]]}}, "values": {"formation_energy_eV_per_atom": -0.394, "energy_above_hull_meV_per_atom": 60, "cohesive_energy_eV_per_atom": 3.26, "band_gap_eV": 1.44, "gap_is_direct": false, "least_direct_gap_eV": 1.5, "density_g_per_cm3": 6.33, "volume_Å3_per_atom": 27.0, "magnetic_order": "none", "formation_energy_with_spin_orbit_eV_per_atom": -0.272, "band_gap_with_spin_orbit_eV": 0.91, "least_direct_gap_with_spin_orbit_eV": 0.98, "dimensions_of_bonding": 2, "is_polar": false, "nearest_neighbours_Å": {"Bi–S": 2.59}, "neighbours": {"Bi1": "5 S (1 at 2.59, 2 at 2.72 and 2 at 2.97 Å)", "Bi2": "6 S at 2.70 to 2.97 Å [BiS₆ octahedron, angles 80 to 105°]", "S1": "3 Bi (2 at 2.70 and 1 at 2.79 Å)", "S2": "5 Bi (1 at 2.59 and 4 at 2.97 Å)", "S3": "3 Bi (2 at 2.72 and 1 at 2.90 Å)"}, "shortest_distances_of_other_pairs_Å": {"Bi–Bi": 3.53}, "lowest_mixture_of_other_formulas": [{"formula": "Bi5S7", "space_group": "C2/m", "share_of_atoms": 0.8, "formation_energy_eV_per_atom": -0.372, "structure_is_from": "Alexandria"}, {"formula": "BiS2", "space_group": "C2/m", "share_of_atoms": 0.2, "formation_energy_eV_per_atom": -0.367, "structure_is_from": "the Materials Project"}], "energy_above_that_mixture_meV_per_atom": -23}, "measured": ["Measured on Bi2S3 (Pnma): band gap 1.3 eV (298 K).", "Measured on Bi2S3 (Pnma): band gap 1.29 eV (powder, diffuse reflectance).", "Measured on Bi2S3 (Pnma): cohesive energy 2.89 eV per atom (heats of formation).", "Measured on Bi2S3 (bismuthinite, Pnma): density 6.8 g/cm³ (specific gravity of mineral).", "Measured on Bi2S3 (Pnma): density 6.73 g/cm³.", "Measured on Bi2S3 (bismuthinite, Pnma): density 6.78 g/cm³.", "Measured on Bi2S3 (orthorhombic, Pnma): formation enthalpy -143.1 kJ/mol (298 K).", "Measured on Bi2S3 (Pnma): formation enthalpy -143.1 kJ/mol, or -0.2966 eV/atom (298 K, tabulated standard enthalpy of formation).", "Measured on Bi2S3 (Pnma): smallest direct gap 1.7 eV (electrodeposited film).", "Measured on Bi2S3 (Pnma): volume 24.91 Å³/atom (diffraction).", "Measured on Bi2S3 (Pnma): volume 25.11 Å³/atom (diffraction)."], "notes_on_the_results": {"notes": ["DFT reaches this structure both by itself and after a learned potential has taken the relaxation's first steps. No distortion of lower symmetry was looked for, except any that an order of spins or orbitals brings, so the crystal may be unstable against one.", "In a separate calculation of its elastic constants at 0 K, a strain lowered the structure's energy, so it came out mechanically unstable. These values are for it undistorted.", "The crystal's relaxation moved far from the starting structure.", "Through its 5 S, Bi1 shares edges with 7 Bi, and corners with 2 Bi (Bi–S–Bi 166°). Through its 6 S, Bi2 shares edges with 7 Bi, and corners with 2 Bi (Bi–S–Bi 166°).", "The strongest bonds, judged by their lengths, form layers, and the shortest contact between those is Bi–Bi at 3.53 Å.", "The crystal lies 60 meV per atom above another structure of this formula, a measured one (COD 9003474) in space group Pnma. That structure has a formation energy of −0.454 eV per atom and 25.0 Å³ per atom, and is listed with 20 atoms in its primitive cell. On its own mesh of k-points, that structure's gap is 1.6 eV in r²SCAN+rVV10.", "No moments survive from a start with parallel spins.", "The band gap is indirect, from a point near k = (0, 0.31, 0) to a point near k = (0.53, 0, −0.42). The least direct gap lies at a point near k = (0.4, 0, −0.4). Here k is in the reciprocal axes of the conventional cell."]}, "run_times": {"relaxation_and_ground_state": ["r²SCAN+rVV10 single point, 3 runs (10 atoms): from 8 s (30 k-points) to 22 s (40 k-points, spin-polarised) on 4 vCPUs (AMD EPYC), summing to 45 s.", "r²SCAN+rVV10 relaxation, 2 runs (10 atoms): 8 s (40 k-points, 10 steps) and 13 s (144 k-points, 6 steps) on 16 vCPUs (AMD EPYC).", "r²SCAN+rVV10 relaxation, 3 runs (10 atoms): from 8 s (30 k-points, 2 steps) to 18 s (24 k-points, 11 steps) on 4 vCPUs (AMD EPYC), summing to 38 s.", "r²SCAN+rVV10 single point with band energies, 2 runs (10 atoms, 40 k-points): 9 s (bands at 100 k-points) and 9 s (bands at 79 k-points) on 16 vCPUs (AMD EPYC).", "r²SCAN+rVV10 single point with band energies (10 atoms, 40 k-points, bands at 15 k-points): 10 s on 4 vCPUs (AMD EPYC).", "r²SCAN+rVV10+SOC single point with band energies, 2 runs (10 atoms, 30 k-points): 8 s (bands at 13 k-points) and 12 s (with a search for the band edges over many further k-points) on 16 vCPUs (AMD EPYC).", "Together these used 22 vCPU-minutes."]}}